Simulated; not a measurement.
{"formula": "Zn3MoN4", "space_group": "Pmn2_1", "property": "lattice thermal conductivity", "of": {"temperature_K": 600}, "method": {"name": "the phonons' Boltzmann equation with three-phonon, four-phonon and isotope scattering, and wave-like tunnelling between branches, on forces from r²SCAN", "program": "The DFT code, phono3py 4.13 and FourPhonon 1.3, with our own scripts for the force constants", "known_error": "In our test of r²SCAN near 300 K on 44 crystals that are bonded in three dimensions, it lay typically 13% above single crystals' measured values and 50% above polycrystals', and one in ten was off by a factor of 2."}, "notes": ["The crystal is taken as perfectly ordered, and any mixing of its elements on one kind of site, as in a solid solution, would usually lower the conductivity, and greatly if their masses differ widely.", "The conductivity is a mean over directions, for the perfect lattice as it is at 0 K, whether or not that survives to this temperature.", "The force constants were fitted to the forces in 86 randomly displaced supercells, with Born charges found by perturbation theory with r²SCAN.", "The strongest bonds set the cubic forces' share, which says little of a loosely held atom.", "The carriers' medians are weighted by the heat that each mode carries, and that of the free path needn't be the product of the other two. These medians follow whichever modes still carry the heat, so more scattering can raise them.", "Branches are counted from the lowest at each wavevector.", "The phonons' mesh has 441 wavevectors, and a listed mode's share of the heat is that of all its equivalent wavevectors together. The modes nearest Γ also stand for the longer waves that the mesh misses, so their shares, and those of the lowest frequencies, depend on the mesh.", "Tunnelling between branches is in the conductivity, and is left out of the shares of the heat and of the medians.", "The grains' walls are taken to scatter every phonon. The values by axis within one grain have the bulk crystal's tunnelling.", "An element's sites are numbered in the order in which the structure lists them.", "Wavevectors q are in the reciprocal axes of the conventional cell.", "The remaining notes are on the crystal's structure and ground state.", "The gap in r²SCAN is typically 20 to 30% too narrow, by our tests."], "values": {"conductivity_W_per_m_K": 14, "conductivity_by_axis_W_per_m_K": {"a": 14, "b": 13, "c": 16}, "isotopically_pure_conductivity_W_per_m_K": 14, "conductivity_in_100_nm_grains_W_per_m_K": 7.4, "conductivity_by_axis_within_one_100_nm_grain_W_per_m_K": {"a": 7.3, "b": 6.6, "c": 8.4}, "frequency_below_which_heat_is_carried_in_100_nm_grains_cm-1": {"50%": 87, "90%": 187}, "percent_of_heat_by_the_lowest_three_branches_in_100_nm_grains": 66, "lattice_thermal_diffusivity_mm2_per_s": 4.5, "isochoric_heat_capacity_MJ_per_m3_K": 3.15, "heat_carriers": {"median_free_path_nm": 89, "median_speed_km_per_s": 3.0, "median_lifetime_ps": 23, "percent_of_heat_capacity_that_carries_half_the_heat": 0.68}, "frequency_below_which_heat_is_carried_cm-1": {"50%": 63, "90%": 144}, "percent_of_heat_by_frequency_cm-1": {"0 to 40": 20, "40 to 60": 27, "60 to 80": 17, "80 to 100": 13, "100 to 120": 8, "120 to 140": 4, "140 to 160": 4, "160 to 180": 1, "180 to 200": 2, "over 200": 4}, "percent_of_heat_by_branch": {"1": 31, "2": 30, "3": 20, "4": 3, "5": 1, "6": 1, "7 to 48": 14}, "modes_that_carry_the_most_heat": [{"branch": 2, "at": "q = (1/7, 1/7, 1/9)", "equivalent_wavevectors": 8, "frequency_cm-1": 45, "speed_km_per_s": 3.5, "lifetime_ps": 60, "percent_of_heat": 3.0}, {"branch": 3, "at": "q = (1/7, 0, 0)", "equivalent_wavevectors": 2, "frequency_cm-1": 47, "speed_km_per_s": 6.3, "lifetime_ps": 61, "percent_of_heat": 3.0}, {"branch": 3, "at": "q = (0, 1/7, 0)", "equivalent_wavevectors": 2, "frequency_cm-1": 54, "speed_km_per_s": 6.2, "lifetime_ps": 45, "percent_of_heat": 2.6}, {"branch": 1, "at": "q = (1/7, 1/7, 1/9)", "equivalent_wavevectors": 8, "frequency_cm-1": 42, "speed_km_per_s": 3.1, "lifetime_ps": 64, "percent_of_heat": 2.5}, {"branch": 2, "at": "q = (0, 1/7, 1/9)", "equivalent_wavevectors": 4, "frequency_cm-1": 41, "speed_km_per_s": 3.8, "lifetime_ps": 66, "percent_of_heat": 2.3}, {"branch": 1, "at": "q = (1/7, 0, 0)", "equivalent_wavevectors": 2, "frequency_cm-1": 22, "speed_km_per_s": 3.1, "lifetime_ps": 180, "percent_of_heat": 2.2}, {"branch": 2, "at": "q = (0, 0, 1/9)", "equivalent_wavevectors": 2, "frequency_cm-1": 21, "speed_km_per_s": 3.0, "lifetime_ps": 190, "percent_of_heat": 2.1}, {"branch": 3, "at": "q = (0, 0, 1/9)", "equivalent_wavevectors": 2, "frequency_cm-1": 50, "speed_km_per_s": 7.0, "lifetime_ps": 35, "percent_of_heat": 2.0}], "heat_capacity_weighted_anharmonic_linewidth_percent_of_frequency": 2.6, "cubic_forces_at_classical_thermal_displacements_percent_of_harmonic": 22, "four_phonon_percent_of_heat_carrying_phonons_scattering": 14, "tunnelling_percent_of_conductivity": 3}, "structure": {"cell": {"a": 6.499, "b": 5.622, "c": 5.297}, "sites": [["Zn", "2a", 0, 0.1669, 0], ["Zn", "4b", 0.2486, 0.3323, 0.4989], ["Mo", "2a", 0, 0.8299, 0.5001], ["N", "2a", 0, 0.1429, 0.6163], ["N", "2a", 0, 0.8289, 0.1505], ["N", "4b", 0.2368, 0.6735, 0.6158]], "relaxed_in": "r²SCAN", "starting_structure": "a calculated one from the Materials Project"}, "ground_state": {"method": "r²SCAN", "program": "dft", "energy_above_hull_meV_per_atom": 0, "magnetic_order": "none"}, "notes_on_the_results": {"notes": ["The conductivity would be 18% higher without four-phonon scattering, and 1% lower in the relaxation-time approximation.", "Our own correction for the longest sound waves, which phono3py's mesh samples poorly, gives 15% of the conductivity.", "Tunnelling isn't calculated again for the mean values without four-phonon scattering, with one isotope of each element and in grains, but is held at 0.42 W/(m K).", "By the fitted force constants, the lowest optical mode at Γ is 108 cm⁻¹, moving the atoms mostly along a, with 91% of its kinetic energy on Zn (90% on Zn2); and the lowest mode of the waves that double the cell, at q = (0, 1/2, 0), is 73 cm⁻¹, moving the atoms mostly along a, with 62% of its kinetic energy on Zn (40% on Zn2 and 23% on Zn1), 24% on Mo and 14% on N.", "A separate calculation of its harmonic spectrum, by frozen waves, found no imaginary mode at its own wavevectors."]}, "run_times": {"this_property": ["Drawing of randomly displaced supercells: 2 s on 4 vCPUs (Intel Xeon).", "r²SCAN single point, 58 runs: from 7 s to 25 s (both of those: 80 atoms, 4 k-points) on 16 vCPUs, summing to 11 min.", "r²SCAN single point, 32 runs: from 12 s (48 atoms, 6 k-points) to 25 s (80 atoms, 3 k-points) on 4 vCPUs (AMD EPYC), summing to 9.6 min.", "r²SCAN DFPT permittivity and Born charges with their ground state (16 atoms, 96 k-points, further k-points of its own for the field's response): 17 s on 16 vCPUs (AMD EPYC).", "phono3py and FourPhonon, phonon Boltzmann transport with three-phonon scattering and randomly sampled four-phonon processes, after a fit of force constants to given forces (16 atoms, 441 three-phonon q-points): 3.4 min on 16 vCPUs (AMD EPYC).", "Together these used 4.6 vCPU-hours."]}}